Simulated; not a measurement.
{"formula": "MnFe(PO4)2", "space_group": "Pmn2_1", "property": "surface energy and band edges", "of": {"face": "(1 0 0)", "termination": "2 O, with MnFeP2O4 at 1.20 Å beneath it as cut"}, "method": {"name": "r²SCAN+U (U = 1.7 eV on Mn and 2.5 eV on Fe) on a slab, with HSE06 for the band edges that are marked so", "program": "dft", "known_error": "Magnets with a gap are untested, and on ten faces of other crystals ionisation energies were on average 0.8 eV too low in r²SCAN and 0.4 eV off in HSE06, and up to 1.7 and 1.1 too low. No slab in those tests had a U."}, "notes": ["The slab was started in the crystal's magnetic order, and no other was tried at the face.", "The moments are sizes, for each element's outermost atoms, however deep those lie. Each is within a sphere whose radius is about 0.4 of its atom's shortest bond, so a change in that bond at the face changes the value by that alone.", "The cut breaks 4.3 Fe–O (2.08 Å) and 4.3 Mn–O (1.98 Å) bonds per nm², for the two new faces together.", "In the slab's middle, the orbitals that have a U started from the crystal's own filling. Near its faces they went on from a thinner slab's, which had started from that too. The free atoms were slightly shaken. The outer ions' other fillings weren't searched, and one may lie lower.", "The slab is bare and stoichiometric. A learned potential (PET-OMat) chose its cut and starting positions, from which r²SCAN+U relaxed it, with its middle held. A reconstruction may have been missed.", "The remaining notes are on the crystal's structure and ground state.", "In our tests on oxides, the gap in r²SCAN with a U missed measured ones by 0.5 eV on average, and was about as often too wide as too narrow.", "r²SCAN+U can choose the wrong magnetic order, or give one to a crystal that really has none."], "caution": "Some of these results are doubtful; see the notes after them.", "structure": {"cell": {"a": 5.898, "b": 9.765, "c": 4.81}, "sites": [["Mn", "2a", 0, 0.0354, 0], ["Fe", "2a", 0, 0.5249, 0.377], ["P", "2a", 0, 0.3446, 0.8255], ["P", "2a", 0, 0.8487, 0.5205], ["O", "2a", 0, 0.1914, 0.7655], ["O", "2a", 0, 0.3688, 0.136], ["O", "2a", 0, 0.6951, 0.5708], ["O", "2a", 0, 0.8735, 0.2061], ["O", "4b", 0.2021, 0.4189, 0.6777], ["O", "4b", 0.2035, 0.9185, 0.6665]], "relaxed_in": "r²SCAN+U (U = 1.7 eV on Mn and 2.5 eV on Fe)", "starting_structure": "a calculated one from the Alexandria database", "slab": {"atoms": 72, "thickness_A": 17.7, "surface_cell": {"a": 4.81, "b": 9.76, "gamma": 90.0}}}, "values": {"surface_energy_J_per_m2": 0.41, "ionisation_energy_eV": 8.22, "electron_affinity_eV": 6.62, "ionisation_energy_hse06_eV": 9.16, "electron_affinity_hse06_eV": 6.11, "gap_at_face_eV": 1.6, "tensile_surface_stress_averaged_over_directions_N_per_m": -0.2, "outer_atoms_move_out_from_slab_middle_A": {"O": -0.09}, "moment_within_spheres_of_topmost_atoms_μB": {"Mn": 3.27, "Fe": 3.89}, "their_moment_within_spheres_in_the_crystal_μB": {"Mn": 3.3, "Fe": 3.96}}, "ground_state": {"method": "r²SCAN+U", "program": "dft", "energy_above_hull_meV_per_atom": 11, "magnetic_order": "antiferromagnetic"}, "notes_on_the_results": {"notes": ["In HSE06 the crystal and the slab may have their open shells in different states, so its band edges are less sure."]}, "run_times": {"this_property": ["The learned potential PET-OMat, first guess at the structure, which DFT may not use (24 atoms): 10 s on 4 vCPUs (AMD EPYC).", "The learned potential PET-OMat, screening and relaxations of candidate slabs, 4 runs: from 2.6 min (at most 96 atoms, 1 face) to 14 min (at most 96 atoms, 12 faces) on 16 vCPUs (AMD EPYC), summing to 25 min.", "r²SCAN+U relaxation in a fixed cell, 8 runs (spin-polarised): from 31 s (24 atoms, 45 k-points, 6 steps) to 7.9 min (96 atoms, 4 k-points, cell with vacuum, 10 steps) on 16 vCPUs (AMD EPYC), summing to 23 min.", "r²SCAN+U single point, 10 runs (spin-polarised): from 12 s (24 atoms, 45 k-points) to 12 min (96 atoms, 36 k-points, cell with vacuum) on 16 vCPUs (AMD EPYC), summing to 22 min.", "r²SCAN+U single point with band energies (72 atoms, 15 k-points, bands at 22 k-points, spin-polarised, cell with vacuum): 2.5 min on 16 vCPUs (AMD EPYC).", "r²SCAN+U single point with band energies (24 atoms, 32 k-points, bands at 1 k-point, spin-polarised): 35 s on 4 vCPUs (AMD EPYC).", "HSE06 single point with band energies (24 atoms, 32 k-points, bands at 1 k-point, spin-polarised): 80 s on 16 vCPUs (AMD EPYC).", "HSE06 single point (48 atoms, 6 k-points, spin-polarised, cell with vacuum): 43 min on 16 vCPUs (AMD EPYC).", "Together these used 31 vCPU-hours.", "These runs were for 3 cuts of its faces together."]}}